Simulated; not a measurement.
{"formula": "BaLa2TiN4", "space_group": "Cmcm", "property": "band gap", "method": {"name": "HSE06, without phonons or spin–orbit coupling, but for the values that name the coupling", "program": "dft", "known_error": "In our tests on 150 semiconductors to which it gave 1 to 4 eV, HSE06 missed the measured gap by 0.3 eV on average, and was up to about 1 eV too narrow in ionic ones."}, "notes": ["In our tests on 16 gaps under 4 eV, HSE06 with the coupling was 0.2 eV narrower than measured on average, and it can be 1 eV narrower in an ionic crystal.", "Coordinates of k are in the reciprocal axes of the conventional cell."], "structure": {"cell": {"a": 3.668, "b": 12.77, "c": 12.498}, "sites": [["Ba", "4c", 0, 0.1021, 0.25], ["La", "8f", 0, 0.3705, 0.0391], ["Ti", "4c", 0, 0.8266, 0.25], ["N", "4a", 0, 0, 0], ["N", "4c", 0, 0.3981, 0.25], ["N", "8f", 0, 0.2582, 0.6278]], "relaxed_in": "r²SCAN", "starting_structure": "a calculated one from the Alexandria database"}, "values": {"band_gap_eV": 2.02, "gap_type": "indirect", "valence_top_at": "zone-boundary point k = (0.5, 0.5, 0)", "conduction_bottom_at": "zone-boundary point k = (0, 1, 0)", "least_direct_gap_eV": 2.06, "least_direct_gap_at": "zone-boundary point k = (0.5, 0.5, 0)", "band_gap_with_spin_orbit_eV": 1.95}, "ground_state": {"method": "r²SCAN", "program": "dft", "energy_above_hull_meV_per_atom": 35, "band_gap_eV": 1.38, "magnetic_order": "none"}, "notes_on_the_results": {"notes": ["The gap with spin–orbit coupling is HSE06's, less the 0.07 eV that the coupling takes from the gap in r²SCAN on this structure."]}, "run_times": {"this_property": ["HSE06 single point (16 atoms, 96 k-points): 37 s on 16 vCPUs (AMD EPYC).", "r²SCAN+SOC single point with band energies (16 atoms, 40 k-points, with a search for the band edges over many further k-points): 25 s on 16 vCPUs (AMD EPYC).", "Together these used 17 vCPU-minutes.", "Of these, the runs added for a study of the band edges with spin–orbit coupling (methods run: r²SCAN+SOC) used 6.7 vCPU-minutes.", "A calculation may also rest on runs that weren't added for it."]}}